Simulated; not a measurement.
{"formula": "Ca5Se4S", "space_group": "Immm", "property": "quasiparticle band gap", "method": {"name": "G₀W₀ from r²SCAN, without phonons or spin–orbit coupling, but for the values that name the coupling", "program": "dft", "known_error": "In our tests on 44 semiconductors without heavy atoms, none an oxide, G₀W₀ from r²SCAN missed the measured band gap by 0.15 eV on average, and was more often too wide."}, "notes": ["For the gap with spin–orbit coupling, each band edge is moved as the coupling moves it in r²SCAN.", "Excitons absorb light below this gap: by some tens of meV in a covalent semiconductor, by up to several tenths of an eV in an oxide, and by 1 to 4 eV where molecular ions or separate groups, such as NO₂⁻ or VO₄³⁻, hold them.", "The DFT code gives the quasiparticle levels, and our own scripts extrapolate them in plane waves and k-points and interpolate them onto a denser mesh of k-points.", "Coordinates of k are in the reciprocal axes of the conventional cell."], "structure": {"cell": {"a": 4.141, "b": 5.866, "c": 20.731}, "sites": [["Ca", "2a", 0, 0, 0], ["Ca", "4i", 0, 0, 0.2008], ["Ca", "4i", 0, 0, 0.4041], ["Se", "4j", 0.5, 0, 0.0995], ["Se", "4j", 0.5, 0, 0.3017], ["S", "2d", 0.5, 0, 0.5]], "relaxed_in": "r²SCAN+rVV10", "starting_structure": "a calculated one from the Alexandria database"}, "values": {"band_gap_eV": 4.03, "gap_type": "indirect", "valence_top_at": "Γ", "conduction_bottom_at": "zone-boundary point k = (0, 0, 1)", "least_direct_gap_eV": 4.27, "least_direct_gap_at": "zone-boundary point k = (0, 0, 1)", "numerical_error_eV": 0.08, "quasiparticle_weight_at_valence_top": 0.79, "quasiparticle_weight_at_conduction_bottom": 0.81, "gap_between_the_same_states_in_r²SCAN_eV": 2.5, "gap_between_the_same_states_with_bare_exchange_eV": 9.3, "band_gap_with_spin_orbit_eV": 3.92, "least_direct_gap_with_spin_orbit_eV": 4.17}, "ground_state": {"method": "r²SCAN+rVV10", "program": "dft", "energy_above_hull_meV_per_atom": 6, "band_gap_eV": 2.46, "magnetic_order": "none"}, "notes_on_the_results": {"notes": ["G₀W₀ starts from r²SCAN without rVV10, whose gap on this structure is 2.49 eV.", "In r²SCAN+rVV10 the conduction-band bottom is at the zone-boundary point k = (0.5, 0, 0.5), where G₀W₀'s band is too near its own bottom to tell which is lower.", "On 25 k-points, with the screening and the empty bands cut off at 100 eV, G₀W₀'s gap is an unconverged 3.82 eV. Extrapolating the mesh, from 15 and 25 points, changes that by +0.03 eV. Extrapolating the basis, by runs with harder PAW files and cutoffs of up to 260 eV on a coarser mesh, and by a remainder that is fitted to higher cutoffs in small cells, changes it by +0.18 eV. An edge lies between the mesh's points, where the correction is interpolated. The numerical error is about ±0.08 eV, mostly from the basis."]}, "run_times": {"this_property": ["G₀W₀@r²SCAN quasiparticle energies with their ground state, 3 runs (10 atoms): from 22 s (2×2×2 k-mesh, 632 bands, 100 eV screening cutoff) to 61 s (2×2×2 k-mesh, 675 bands, 105 eV screening cutoff) on 4 vCPUs (Intel Xeon), summing to 2.0 min.", "G₀W₀@r²SCAN quasiparticle energies with their ground state, 2 runs (10 atoms): 30 s (25 k-points, 632 bands, 100 eV screening cutoff) and 37 s (2×2×2 k-mesh, 1,272 bands, 165 eV screening cutoff) on 16 vCPUs (Intel Xeon).", "G₀W₀@r²SCAN quasiparticle energies with their ground state (10 atoms, 2×2×2 k-mesh, 2,457 bands, 260 eV screening cutoff): 66 s on 60 vCPUs (Intel Xeon).", "r²SCAN+rVV10 single point with band energies, 2 runs (10 atoms, 40 k-points): 12 s (bands at 9 k-points) and 12 s (bands at 1 k-point) on 4 vCPUs (Intel Xeon).", "r²SCAN single point, 2 runs (10 atoms): 9 s (40 k-points) and 13 s (160 k-points) on 4 vCPUs (AMD EPYC).", "r²SCAN single point with band energies, 3 runs (10 atoms, 40 k-points): from 9 s (bands at 13 k-points) to 18 s (bands at 60 k-points) on 4 vCPUs (AMD EPYC), summing to 38 s.", "r²SCAN+SOC single point with band energies (10 atoms, 40 k-points, with a search for the band edges over many further k-points): 21 s on 16 vCPUs (Intel Xeon).", "r²SCAN single point with band energies (10 atoms, 40 k-points, bands at 1 k-point): 9 s on 4 vCPUs (Intel Xeon).", "Together these used 1.7 vCPU-hours."]}}